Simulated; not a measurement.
{"formula": "SeO2", "space_group": "Pmc2_1", "property": "surface energy and band edges", "of": {"face": "(0 1 0)", "termination": "half a plane of O, with Se (out of SeO) at 0.50 Å, O (out of SeO) at 0.73 Å, O at 1.07 Å, half a plane of O at 1.23 Å and Se at 1.36 Å beneath it as cut"}, "method": {"name": "r²SCAN+rVV10 on a slab, with HSE06 for the band edges that are marked so", "program": "dft", "known_error": "In our tests on ten faces, ionisation energies were on average 0.4 eV off in HSE06 and 0.8 in r²SCAN, and up to 1.1 and 1.7 too low (MgO), and seven faces' affinities 0.3 and 0.4 eV off on average, and up to 0.9 and 1.2; the surface energy is untested."}, "notes": ["The band edges are the crystal's own, and leave out the face's states in the gap.", "Layers, chains or molecules can stay where the learned potential left them, with forces under the limit, so the outer atoms' moves are unsure.", "The cut isn't flat, but goes round some atoms.", "The cut breaks 5.4 Se–O (1.80 Å) bonds per nm², for the two new faces together.", "The slab is bare and stoichiometric. A learned potential (PET-OMat) chose its cut and starting positions, from which r²SCAN+rVV10 relaxed it, with its middle held. A reconstruction may have been missed.", "The remaining notes are on the crystal's structure and ground state.", "A crystal with this formula and space group has been made, but this one began from another, predicted structure, and needn't have the same arrangement of atoms.", "The gap in r²SCAN+rVV10 is typically 20 to 30% too narrow, by our tests."], "caution": "Some of these results are doubtful; see the notes after them.", "values": {"surface_energy_J_per_m2": 0.57, "ionisation_energy_eV": 8.17, "electron_affinity_eV": 4.09, "ionisation_energy_hse06_eV": 8.84, "electron_affinity_hse06_eV": 3.72, "gap_at_face_eV": 3.01, "filled_surface_states_above_valence_top_eV": 0.43, "empty_surface_states_below_conduction_bottom_eV": 0.64, "tensile_surface_stress_averaged_over_directions_N_per_m": 0.2, "outer_atoms_move_out_from_slab_middle_A": {"O": 0.17}}, "structure": {"cell": {"a": 5.081, "b": 4.496, "c": 14.603}, "sites": [["Se", "2a", 0, -0.0423, 0], ["Se", "2a", 0, 0.5254, 0.2521], ["Se", "2b", 0.5, 0.0875, 0.8103], ["Se", "2b", 0.5, 0.335, 0.0629], ["O", "2a", 0, 0.1737, 0.2781], ["O", "2a", 0, 0.3976, 0.52], ["O", "2b", 0.5, -0.0574, 0.9124], ["O", "2b", 0.5, 0.5252, 0.6658], ["O", "4c", 0.249, 0.0593, 0.0831], ["O", "4c", 0.2502, 0.6367, 0.3327]], "relaxed_in": "r²SCAN+rVV10", "starting_structure": "a calculated one from the Alexandria database", "slab": {"atoms": 120, "thickness_A": 22.5, "surface_cell": {"a": 5.08, "b": 14.6, "gamma": 90.0}}}, "ground_state": {"method": "r²SCAN+rVV10", "program": "dft", "energy_above_hull_meV_per_atom": 0, "magnetic_order": "none"}, "notes_on_the_results": {"notes": ["Relaxing moves Se atoms by up to 1.3 Å, so the values are of a face that has rearranged, and may no longer end as it was cut.", "Another cut of this face gives 0.54 J/m².", "The remaining notes are on the crystal's structure and ground state.", "The crystal's relaxation moved far from the starting structure."]}, "run_times": {"this_property": ["The learned potential PET-OMat, first guess at the structure, which DFT may not use (24 atoms): 15 s on 4 vCPUs (AMD EPYC).", "The learned potential PET-OMat, screening and relaxations of candidate slabs, 4 runs (at most 128 atoms): from 3.0 min (1 face) to 17 min (13 faces) on 16 vCPUs (AMD EPYC), summing to 28 min.", "r²SCAN+rVV10 single point, 22 runs: from 19 s (24 atoms, 112 k-points) to 12 min (120 atoms, 52 k-points, cell with vacuum) on 16 vCPUs, summing to 41 min.", "r²SCAN+rVV10 single point, 4 runs (24 atoms): from 41 s (48 k-points) to 48 s (60 k-points) on 4 vCPUs (Intel Xeon), summing to 3.0 min.", "r²SCAN+rVV10 relaxation in a fixed cell, 6 runs (8 k-points, cell with vacuum): from 44 s (72 atoms, 7 steps) to 4.5 min (120 atoms, 9 steps) on 16 vCPUs, summing to 16 min.", "r²SCAN+rVV10 single point with band energies, 2 runs (120 atoms, 8 k-points, cell with vacuum): 2.4 min (bands at 22 k-points) and 12 min (bands at 18 k-points) on 16 vCPUs.", "r²SCAN+rVV10 single point with band energies, 2 runs (24 atoms, bands at 1 k-point): 22 s (18 k-points) and 30 s (30 k-points) on 4 vCPUs (Intel Xeon).", "HSE06 single point with band energies (24 atoms, 18 k-points, bands at 6 k-points): 20 s on 16 vCPUs (AMD EPYC).", "HSE06 single point, 2 runs (72 atoms, 3 k-points, cell with vacuum): 69 to 81 s each on 16 vCPUs (AMD EPYC).", "Together these used 27 vCPU-hours.", "These runs were for 7 cuts of its faces together."]}}